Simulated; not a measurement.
{"formula": "ZnCrPa2O8", "space_group": "C2/m", "property": "effective masses", "method": {"name": "r²SCAN without spin–orbit coupling or phonons, as the bare bands' conductivity masses, averaged over each edge's carriers at 300 K", "program": "The DFT code and BoltzTraP2 26.3.1"}, "notes": ["A carrier's mass is the harmonic mean over directions.", "The distance to the next band is the least at one k-point, among the states within 0.1 eV of the edge.", "The moments are held in their order, which a real crystal may have lost at 300 K. Another order, even of nearly the same energy, can halve or double a heavy mass.", "Values are capped at 50 mₑ. A heavier mass is only rough, and the interpolation's noise can make it far too light.", "In reality an actinide's 5f bands are much changed by spin–orbit coupling and by correlation, which are left out, so the figures for any edge that is made of them are only a rough guide.", "The remaining notes are on the crystal's structure and ground state.", "Few compounds of Pa have been made, so a missing competing phase is likelier than usual.", "r²SCAN can choose the wrong magnetic order, or give one to a crystal that really has none."], "caution": "Some of these results are doubtful; see the notes after them.", "values": {"electron_mass_mₑ": 11, "electron_masses_by_direction_mₑ": {"along a": 4.7, "along b": 22, "normal to the ab plane": "over 50"}, "electron_density_of_states_mass_mₑ": 12, "effective_density_of_conduction_states_at_300_K_per_cm3": 9.8e+20, "distance_to_the_next_conduction_band_of_its_spin_eV": 1.39, "hole_mass_mₑ": 13, "hole_masses_by_direction_mₑ": {"at 7° from the normal to the bc plane": 5.7, "at 7° from c": 22, "along b": "over 50"}, "hole_density_of_states_mass_mₑ": 11, "effective_density_of_valence_states_at_300_K_per_cm3": 8.7e+20, "distance_to_the_next_valence_band_of_its_spin_eV": 0.12}, "structure": {"cell": {"a": 6.3, "b": 6.611, "c": 7.166, "beta": 91.76}, "sites": [["Zn", "2a", 0, 0, 0], ["Cr", "2c", 0, 0, 0.5], ["Pa", "4i", 0.4643, 0, 0.7486], ["O", "4i", 0.2889, 0, 0.4768], ["O", "4i", 0.2969, 0, 0.0203], ["O", "8j", 0.0314, 0.1908, 0.7123]], "relaxed_in": "r²SCAN", "starting_structure": "a calculated one from the Alexandria database"}, "ground_state": {"method": "r²SCAN", "program": "dft", "energy_above_hull_meV_per_atom": 151, "magnetic_order": "antiferromagnetic"}, "notes_on_the_results": {"notes": ["Electrons: 4.65 mₑ along a, 22.0 along b and 220 normal to the ab plane, with a harmonic mean of 11.3. Their density-of-states mass, with all bands and valleys, is 11.5 mₑ. At the edge's own wavevector, the next band of its spin lies 1.42 eV higher. Among the states within 0.1 eV of the edge, that vertical distance falls to about 1.39 eV.", "Holes: 5.71 mₑ at 7° from the normal to the bc plane, 22.2 at 7° from c and 53 along b, with a harmonic mean of 12.5. Their density-of-states mass, with all bands and valleys, is 10.6 mₑ. At the edge's own wavevector, the next band of its spin lies 0.29 eV lower. Among the states within 0.1 eV of the edge, that vertical distance falls to about 0.12 eV.", "The gap of these bands, 0.64 eV, is well under HSE06's, 2.25, but HSE06 can overstate the gaps of such compounds, so either may be the nearer.", "The magnetic cell is twice as large as the crystal's primitive cell. That folds the bands, so the next band can be the same one, brought from another wavevector.", "The remaining notes are on the crystal's structure and ground state.", "Without a U, the gap in r²SCAN of a compound with moments on an open d shell can be several times too narrow."], "on_the_method": {"known_error": "We have no test on magnets or on bands as narrow as its electrons' and holes', whose masses depend strongly on the functional, and whose real carriers often hop as small polarons."}}, "run_times": {"this_property": ["r²SCAN single point with band energies, 6 runs (24 atoms, 128 k-points, spin-polarised): from 11 s (bands at 2 k-points) to 51 s (bands at 320 k-points) on 16 vCPUs, summing to 3.2 min.", "BoltzTraP2, band interpolation and Boltzmann transport (24 atoms, 10 bands, 295 irreducible k-points): 4 s on 4 vCPUs (AMD EPYC).", "Together these used 52 vCPU-minutes."]}}